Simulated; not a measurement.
{"formula": "Ca3PI3", "space_group": "I4_132", "property": "spin–orbit splittings at the band edges", "method": {"name": "r²SCAN with spin–orbit coupling", "program": "dft", "known_error": "In our tests on 11 semiconductors with no atom heavier than tellurium, r²SCAN's split-off energies were typically 5% under the measured ones (in Carrier and Wei, arXiv:cond-mat/0403409), while its gaps are usually too narrow, and its spin splittings have had only one test against measurement (Sakano et al., arXiv:1205.3005)."}, "notes": ["The bands, and so the gap, were made self-consistent with spin–orbit coupling, with no atom moved.", "The remaining notes are on the crystal's structure and ground state.", "The gap in r²SCAN+rVV10 is typically 20 to 30% too narrow, by our tests."], "values": {"r²SCAN_gap_without_the_coupling_eV": 2.41, "r²SCAN_gap_with_the_coupling_eV": 2.35, "valence_top_at": "Γ", "conduction_bottom_at": "Γ", "valence_spin_splitting_meV": 0, "conduction_spin_splitting_meV": 0}, "structure": {"cell": {"a": 12.262}, "sites": [["Ca", "24g", 0.125, 0.1083, 0.3583], ["P", "8a", 0.125, 0.125, 0.125], ["I", "24h", 0.125, 0.3803, 0.8697]], "relaxed_in": "r²SCAN+rVV10", "starting_structure": "a measured one from the Crystallography Open Database"}, "ground_state": {"method": "r²SCAN+rVV10", "program": "dft", "energy_above_hull_meV_per_atom": 0, "magnetic_order": "none"}, "notes_on_the_results": {"notes": ["Without the coupling, the valence edge at Γ is a threefold level. With it, the second pair of levels there lies under 1 meV lower than the first, and the third 120 meV lower. The closest fit to one threefold level has a split-off energy of 120 meV. That doesn't count as a value, since without the coupling another level lies only 168 meV beyond it, and may be among those pairs.", "Without the coupling, the conduction edge isn't a threefold level that lies clear of the other bands, so it gets no split-off energy.", "Spins at the valence edge: the band's two branches lie within 1 meV of each other. At Γ the level is fourfold, or nearly, so no one linear coefficient describes it.", "Spins at the conduction edge: the band's two branches lie within 1 meV of each other. At Γ the level is fourfold, or nearly, so no one linear coefficient describes it."]}, "run_times": {"this_property": ["r²SCAN single point, 2 runs (28 atoms): 32 s (3×3×3 k-mesh) and 57 s (4×4×4 k-mesh) on 4 vCPUs (AMD EPYC).", "r²SCAN single point with band energies (28 atoms, 3×3×3 k-mesh, bands at 8 k-points): 21 s on 16 vCPUs (AMD EPYC).", "r²SCAN single point with band energies (28 atoms, 3×3×3 k-mesh, bands at 2 k-points): 41 s on 4 vCPUs (AMD EPYC).", "r²SCAN+SOC single point with band energies (28 atoms, 3×3×3 k-mesh, with a search for the band edges over many further k-points): 3.8 min on 16 vCPUs (AMD EPYC).", "Together these used 76 vCPU-minutes."]}}